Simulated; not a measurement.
{"material": "amorphous La₀.₈Sc₀.₂O₁.₀₉N₀.₂₇ on GaN", "family": "amorphous insulators on GaN and silicon carbide", "design": {"channel": "GaN", "host": "La", "guest": "Sc", "share": 0.2, "nitrogen": 0.2}, "what": "one periodic stack of amorphous La₀.₈Sc₀.₂O₁.₀₉N₀.₂₇ and GaN(0001), with two interfaces", "formula": "Ga120La33Sc8H18N133O51", "method": "Quenched from the melt with the learned potential PET-MAD, and partly relaxed in r²SCAN with the channel's inner planes held. The barriers use this stack's line-up, HSE06 edges for the channel, and dielectric-dependent PBE0 edges for the vibrating glass. The channel is two mirrored halves, whose backs are capped with hydrogen and face each other across a gap.", "check_against_measurements": {"summary": "Barriers for holes were compared with 18 photoemission values from three groups, mostly of simple oxides on GaN. A change of insulator within one group's values was 0.63 eV off, against 1.03 eV for predicting no change, but among the metal oxides alone it was hardly better than predicting no change. Barriers for electrons failed the same check (1.6 eV off, no better than no change), and oxynitrides, the interface's own dipole and the other properties are unchecked.", "properties": {"barrier for holes": {"bar": "missed, with an error in a change of 0.63 eV, where 0.5 was allowed and predicting no change gives 1.03", "least_change_taken_as_resolved": "0.65 eV"}}, "failed": {"barrier for electrons": "an error in a change of 1.63 eV, against a bar of 0.50 and 1.60 for predicting no change"}}, "known_limit": "Against 12 measured cases on GaN and SiC, ten of this method's conduction edges were within about 0.8 eV, as often high as low. MgO's was about 3 eV too low, and that of an oxide of Al and Ti 1.5 eV too high. So a change in the barrier for electrons between insulators was no better than predicting none.", "caveats": ["By our own rule, a cell is partly crystallised if its cations' strongest Bragg peak is over half a perfect crystal's. Glassy ones have 0.15 to 0.4 of it, and some lie between.", "The hybrid's gaps of these glasses can miss those of real films by about 2 eV either way. Silica's is 9.9 eV against a measured 8.9 (Afanas'ev and Stesmans, 2000), and MgO's barriers on GaN are 2.3 eV for holes and 0.1 for electrons, against a measured 1.2 and 2.8 (Supardan and colleagues, 2019)."], "against_photoemission": "This very pair wasn't compared. In the check's La₂O₃ on GaN, the barrier for holes is 0.97 eV below one group's measured value. Nitrogen moves the valence edge, and this design may miss by another amount.", "quench_ps": 13.8, "partly_crystallised": false, "strongest_bragg_peak_of_the_cations": 0.471, "barriers_ev": {"electrons": 0.58, "holes": -0.095}, "r2scan_gap_at_one_k_point_ev": 1.361, "largest_force_left_ev_angstrom": 1.096, "structure_from_learned_potential": {"lattice_angstrom": [[9.567, 5.524, 0.0], [-9.567, 5.524, 0.0], [0.0, 0.0, 49.245]], "sites_fractional": [["Ga", 0.0037, 0.5024, 0.572], ["Ga", 0.185, 0.8333, 0.57], ["Ga", 0.0002, 0.0062, 0.5736], ["Ga", 0.1704, 0.3387, 0.5679], ["Ga", 0.3351, 0.6853, 0.57], ["Ga", 0.33, 0.1596, 0.5706], ["Ga", 0.4978, 0.4969, 0.5717], ["Ga", 0.6673, 0.8353, 0.569], ["Ga", 0.4811, 0.9804, 0.5683], ["Ga", 0.6604, 0.3292, 0.563], ["Ga", 0.8388, 0.6706, 0.5729], ["Ga", 0.8372, 0.1856, 0.5716], ["N", 0.1597, 0.6606, 0.5552], ["N", 0.3321, 0.0038, 0.554], ["N", 0.1669, 0.1671, 0.5577], ["N", 0.3383, 0.512, 0.5581], ["N", 0.5067, 0.8334, 0.5541], ["N", 0.4937, 0.3296, 0.5562], ["N", 0.672, 0.6674, 0.5581], ["N", 0.8351, 0.0093, 0.5588], ["N", 0.6564, 0.158, 0.5577], ["N", 0.8323, 0.499, 0.5592], ["N", 0.0084, 0.837, 0.5607], ["N", 0.0034, 0.3402, 0.556], ["Ga", 0.166, 0.6657, 0.5165], ["Ga", 0.333, 0.0008, 0.5157], ["Ga", 0.1662, 0.1656, 0.5176], ["Ga", 0.3346, 0.5028, 0.5178], ["Ga", 0.5007, 0.8326, 0.5157], ["Ga", 0.4968, 0.3326, 0.5163], ["Ga", 0.6672, 0.6665, 0.5179], ["Ga", 0.8341, 0.0016, 0.5182], ["Ga", 0.6655, 0.1631, 0.5167], ["Ga", 0.8359, 0.5024, 0.5171], ["Ga", 0.0019, 0.8347, 0.5187], ["Ga", 0.0004, 0.3345, 0.5169], ["N", 0.0, 0.5, 0.504], ["N", 0.1667, 0.8333, 0.504], ["N", 0.0, 0.0, 0.504], ["N", 0.1667, 0.3333, 0.504], ["N", 0.3333, 0.6667, 0.504], ["N", 0.3333, 0.1667, 0.504], ["N", 0.5, 0.5, 0.504], ["N", 0.6667, 0.8333, 0.504], ["N", 0.5, 0.0, 0.504], ["N", 0.6667, 0.3333, 0.504], ["N", 0.8333, 0.6667, 0.504], ["N", 0.8333, 0.1667, 0.504], ["Ga", 0.0, 0.5, 0.4643], ["Ga", 0.1667, 0.8333, 0.4643], ["Ga", 0.0, 0.0, 0.4643], ["Ga", 0.1667, 0.3333, 0.4643], ["Ga", 0.3333, 0.6667, 0.4643], ["Ga", 0.3333, 0.1667, 0.4643], ["Ga", 0.5, 0.5, 0.4643], ["Ga", 0.6667, 0.8333, 0.4643], ["Ga", 0.5, 0.0, 0.4643], ["Ga", 0.6667, 0.3333, 0.4643], ["Ga", 0.8333, 0.6667, 0.4643], ["Ga", 0.8333, 0.1667, 0.4643], ["N", 0.1667, 0.6667, 0.4513], ["N", 0.3333, 1.0, 0.4513], ["N", 0.1667, 0.1667, 0.4513], ["N", 0.3333, 0.5, 0.4513], ["N", 0.5, 0.8333, 0.4513], ["N", 0.5, 0.3333, 0.4513], ["N", 0.6667, 0.6667, 0.4513], ["N", 0.8333, 1.0, 0.4513], ["N", 0.6667, 0.1667, 0.4513], ["N", 0.8333, 0.5, 0.4513], ["N", 0.0, 0.8333, 0.4513], ["N", 1.0, 0.3333, 0.4513], ["Ga", 0.1667, 0.6667, 0.4115], ["Ga", 0.3333, 1.0, 0.4115], ["Ga", 0.1667, 0.1667, 0.4115], ["Ga", 0.3333, 0.5, 0.4115], ["Ga", 0.5, 0.8333, 0.4115], ["Ga", 0.5, 0.3333, 0.4115], ["Ga", 0.6667, 0.6667, 0.4115], ["Ga", 0.8333, 1.0, 0.4115], ["Ga", 0.6667, 0.1667, 0.4115], ["Ga", 0.8333, 0.5, 0.4115], ["Ga", 0.0, 0.8333, 0.4115], ["Ga", 1.0, 0.3333, 0.4115], ["N", 0.0, 0.5, 0.3985], ["N", 0.1667, 0.8333, 0.3985], ["N", 0.0, 0.0, 0.3985], ["N", 0.1667, 0.3333, 0.3985], ["N", 0.3333, 0.6667, 0.3985], ["N", 0.3333, 0.1667, 0.3985], ["N", 0.5, 0.5, 0.3985], ["N", 0.6667, 0.8333, 0.3985], ["N", 0.5, 0.0, 0.3985], ["N", 0.6667, 0.3333, 0.3985], ["N", 0.8333, 0.6667, 0.3985], ["N", 0.8333, 0.1667, 0.3985], ["Ga", 0.0, 0.5, 0.3588], ["Ga", 0.1667, 0.8333, 0.3588], ["Ga", 0.0, 0.0, 0.3588], ["Ga", 0.1667, 0.3333, 0.3588], ["Ga", 0.3333, 0.6667, 0.3588], ["Ga", 0.3333, 0.1667, 0.3588], ["Ga", 0.5, 0.5, 0.3588], ["Ga", 0.6667, 0.8333, 0.3588], ["Ga", 0.5, 0.0, 0.3588], ["Ga", 0.6667, 0.3333, 0.3588], ["Ga", 0.8333, 0.6667, 0.3588], ["Ga", 0.8333, 0.1667, 0.3588], ["N", 0.1667, 0.6667, 0.3458], ["N", 0.3333, 1.0, 0.3458], ["N", 0.1667, 0.1667, 0.3458], ["N", 0.3333, 0.5, 0.3458], ["N", 0.5, 0.8333, 0.3458], ["N", 0.5, 0.3333, 0.3458], ["N", 0.6667, 0.6667, 0.3458], ["N", 0.8333, 1.0, 0.3458], ["N", 0.6667, 0.1667, 0.3458], ["N", 0.8333, 0.5, 0.3458], ["N", 0.0, 0.8333, 0.3458], ["N", 1.0, 0.3333, 0.3458], ["H", 0.3333, 1.0, 0.3251], ["H", 0.1667, 0.1667, 0.3251], ["H", 0.3333, 0.5, 0.3251], ["H", 0.5, 0.8333, 0.3251], ["H", 0.6667, 0.6667, 0.3251], ["H", 0.6667, 0.1667, 0.3251], ["H", 0.8333, 0.5, 0.3251], ["H", 0.0, 0.8333, 0.3251], ["H", 1.0, 0.3333, 0.3251], ["Ga", 0.9996, 0.4873, 0.0006], ["Ga", 0.1677, 0.837, 0.0088], ["Ga", 1.0, 0.9955, 0.9995], ["Ga", 0.1814, 0.3285, 0.0012], ["Ga", 0.3334, 0.6665, 0.999], ["Ga", 0.3296, 0.184, 0.0026], ["Ga", 0.4808, 0.4773, 0.0005], ["Ga", 0.6658, 0.8236, 0.9996], ["Ga", 0.5026, 0.0027, 0.9971], ["Ga", 0.6654, 0.3333, 0.9969], ["Ga", 0.8447, 0.6609, 0.0], ["Ga", 0.8352, 0.159, 0.9995], ["N", 0.1652, 0.666, 0.0125], ["N", 0.3353, 0.0084, 0.0113], ["N", 0.1579, 0.1574, 0.0159], ["N", 0.333, 0.5057, 0.0146], ["N", 0.4998, 0.8343, 0.0116], ["N", 0.5057, 0.3298, 0.0154], ["N", 0.6637, 0.6508, 0.0108], ["N", 0.831, 0.9911, 0.0128], ["N", 0.6694, 0.1665, 0.0112], ["N", 0.8354, 0.4913, 0.0131], ["N", 0.9985, 0.8316, 0.0146], ["N", 0.0067, 0.3245, 0.0126], ["Ga", 0.1665, 0.6639, 0.0535], ["Ga", 0.3371, 0.0041, 0.0532], ["Ga", 0.1649, 0.1654, 0.0543], ["Ga", 0.3336, 0.5009, 0.0536], ["Ga", 0.5004, 0.8338, 0.0518], ["Ga", 0.5024, 0.3339, 0.0539], ["Ga", 0.6659, 0.6639, 0.0518], ["Ga", 0.8331, 0.9992, 0.0524], ["Ga", 0.6674, 0.1677, 0.0515], ["Ga", 0.8325, 0.4979, 0.0525], ["Ga", 0.9973, 0.8335, 0.0542], ["Ga", 0.0007, 0.3311, 0.0526], ["N", 0.0, 0.5, 0.0657], ["N", 0.1667, 0.8333, 0.0657], ["N", 0.0, 0.0, 0.0657], ["N", 0.1667, 0.3333, 0.0657], ["N", 0.3333, 0.6667, 0.0657], ["N", 0.3333, 0.1667, 0.0657], ["N", 0.5, 0.5, 0.0657], ["N", 0.6667, 0.8333, 0.0657], ["N", 0.5, 0.0, 0.0657], ["N", 0.6667, 0.3333, 0.0657], ["N", 0.8333, 0.6667, 0.0657], ["N", 0.8333, 0.1667, 0.0657], ["Ga", 0.0, 0.5, 0.1055], ["Ga", 0.1667, 0.8333, 0.1055], ["Ga", 0.0, 0.0, 0.1055], ["Ga", 0.1667, 0.3333, 0.1055], ["Ga", 0.3333, 0.6667, 0.1055], ["Ga", 0.3333, 0.1667, 0.1055], ["Ga", 0.5, 0.5, 0.1055], ["Ga", 0.6667, 0.8333, 0.1055], ["Ga", 0.5, 0.0, 0.1055], ["Ga", 0.6667, 0.3333, 0.1055], ["Ga", 0.8333, 0.6667, 0.1055], ["Ga", 0.8333, 0.1667, 0.1055], ["N", 0.1667, 0.6667, 0.1185], ["N", 0.3333, 1.0, 0.1185], ["N", 0.1667, 0.1667, 0.1185], ["N", 0.3333, 0.5, 0.1185], ["N", 0.5, 0.8333, 0.1185], ["N", 0.5, 0.3333, 0.1185], ["N", 0.6667, 0.6667, 0.1185], ["N", 0.8333, 1.0, 0.1185], ["N", 0.6667, 0.1667, 0.1185], ["N", 0.8333, 0.5, 0.1185], ["N", 0.0, 0.8333, 0.1185], ["N", 1.0, 0.3333, 0.1185], ["Ga", 0.1667, 0.6667, 0.1582], ["Ga", 0.3333, 1.0, 0.1582], ["Ga", 0.1667, 0.1667, 0.1582], ["Ga", 0.3333, 0.5, 0.1582], ["Ga", 0.5, 0.8333, 0.1582], ["Ga", 0.5, 0.3333, 0.1582], ["Ga", 0.6667, 0.6667, 0.1582], ["Ga", 0.8333, 1.0, 0.1582], ["Ga", 0.6667, 0.1667, 0.1582], ["Ga", 0.8333, 0.5, 0.1582], ["Ga", 0.0, 0.8333, 0.1582], ["Ga", 1.0, 0.3333, 0.1582], ["N", 0.0, 0.5, 0.1712], ["N", 0.1667, 0.8333, 0.1712], ["N", 0.0, 0.0, 0.1712], ["N", 0.1667, 0.3333, 0.1712], ["N", 0.3333, 0.6667, 0.1712], ["N", 0.3333, 0.1667, 0.1712], ["N", 0.5, 0.5, 0.1712], ["N", 0.6667, 0.8333, 0.1712], ["N", 0.5, 0.0, 0.1712], ["N", 0.6667, 0.3333, 0.1712], ["N", 0.8333, 0.6667, 0.1712], ["N", 0.8333, 0.1667, 0.1712], ["Ga", 0.0, 0.5, 0.211], ["Ga", 0.1667, 0.8333, 0.211], ["Ga", 0.0, 0.0, 0.211], ["Ga", 0.1667, 0.3333, 0.211], ["Ga", 0.3333, 0.6667, 0.211], ["Ga", 0.3333, 0.1667, 0.211], ["Ga", 0.5, 0.5, 0.211], ["Ga", 0.6667, 0.8333, 0.211], ["Ga", 0.5, 0.0, 0.211], ["Ga", 0.6667, 0.3333, 0.211], ["Ga", 0.8333, 0.6667, 0.211], ["Ga", 0.8333, 0.1667, 0.211], ["N", 0.1667, 0.6667, 0.224], ["N", 0.3333, 1.0, 0.224], ["N", 0.1667, 0.1667, 0.224], ["N", 0.3333, 0.5, 0.224], ["N", 0.5, 0.8333, 0.224], ["N", 0.5, 0.3333, 0.224], ["N", 0.6667, 0.6667, 0.224], ["N", 0.8333, 1.0, 0.224], ["N", 0.6667, 0.1667, 0.224], ["N", 0.8333, 0.5, 0.224], ["N", 0.0, 0.8333, 0.224], ["N", 1.0, 0.3333, 0.224], ["H", 0.3333, 1.0, 0.2447], ["H", 0.1667, 0.1667, 0.2447], ["H", 0.3333, 0.5, 0.2447], ["H", 0.5, 0.8333, 0.2447], ["H", 0.6667, 0.6667, 0.2447], ["H", 0.6667, 0.1667, 0.2447], ["H", 0.8333, 0.5, 0.2447], ["H", 0.0, 0.8333, 0.2447], ["H", 1.0, 0.3333, 0.2447], ["O", 0.0571, 0.2121, 0.9158], ["O", 0.7179, 0.9969, 0.8233], ["O", 0.4252, 0.3222, 0.7846], ["N", 0.6852, 0.3245, 0.8363], ["O", 0.6619, 0.2785, 0.7168], ["O", 0.4811, 0.0051, 0.9598], ["O", 0.0147, 0.4684, 0.9638], ["N", 0.8793, 0.5576, 0.6809], ["Sc", 0.0148, 0.1854, 0.6755], ["La", 0.782, 0.2116, 0.8036], ["O", 0.5675, 0.9882, 0.6535], ["La", 0.6287, 0.4827, 0.8106], ["Sc", 0.078, 0.7097, 0.692], ["N", 0.35, 0.9428, 0.8328], ["O", 0.6409, 0.821, 0.6067], ["La", 0.5308, 0.0165, 0.7427], ["La", 0.764, 0.0296, 0.8711], ["O", 0.4873, 0.838, 0.7719], ["La", 0.6806, 0.6, 0.9439], ["O", 0.9504, 0.9856, 0.8607], ["O", 0.3113, 0.6557, 0.9616], ["La", 0.9296, 0.9847, 0.8087], ["O", 0.9241, 0.1469, 0.7777], ["O", 0.4775, 0.5879, 0.9242], ["La", 0.3601, 0.959, 0.6341], ["La", 0.9818, 0.886, 0.6469], ["O", 0.6141, 0.2027, 0.7748], ["La", 0.6192, 0.831, 0.6825], ["O", 0.7223, 0.6662, 0.8428], ["La", 0.8204, 0.3168, 0.9357], ["La", 0.2515, 0.6655, 0.8755], ["O", 0.1639, 0.1539, 0.8154], ["La", 0.4837, 0.8066, 0.8178], ["O", 0.1574, 0.1111, 0.6685], ["O", 0.1732, 0.8551, 0.6636], ["La", 0.5193, 0.8321, 0.9334], ["O", 0.7364, 0.6055, 0.9001], ["La", 0.2737, 0.07, 0.7045], ["La", 0.244, 0.4351, 0.9348], ["O", 0.6659, 0.801, 0.963], ["La", 0.886, 0.4114, 0.8653], ["O", 0.0294, 0.5377, 0.6104], ["O", 0.5024, 0.7684, 0.8692], ["La", 0.9063, 0.3824, 0.707], ["O", 0.3571, 0.0855, 0.7499], ["La", 0.421, 0.1758, 0.9424], ["La", 0.2815, 0.4006, 0.8053], ["La", 0.3165, 0.2989, 0.6337], ["O", 0.8998, 0.6733, 0.9639], ["O", 0.0312, 0.0059, 0.9632], ["La", 0.2687, 0.4666, 0.7038], ["N", 0.8446, 0.2527, 0.6082], ["O", 0.692, 0.5209, 0.7591], ["O", 0.2641, 0.4663, 0.887], ["O", 0.0111, 0.5187, 0.9094], ["O", 0.7066, 0.2028, 0.8917], ["O", 0.2978, 0.7926, 0.9134], ["La", 0.9436, 0.7189, 0.7575], ["O", 0.9756, 0.0085, 0.611], ["O", 0.0414, 0.674, 0.8553], ["N", 0.1751, 0.3834, 0.6617], ["O", 0.5117, 0.6319, 0.7123], ["Sc", 0.6439, 0.6528, 0.6211], ["La", 0.7731, 0.0433, 0.6286], ["O", 0.8307, 0.6636, 0.6119], ["La", 0.63, 0.4844, 0.6922], ["O", 0.0495, 0.2556, 0.7145], ["O", 0.4195, 0.3286, 0.7174], ["O", 0.6846, 0.9345, 0.727], ["Sc", 0.6204, 0.1648, 0.6779], ["La", 0.5033, 0.1615, 0.8637], ["Sc", 0.9188, 0.0523, 0.9388], ["O", 0.1386, 0.5857, 0.7107], ["N", 0.9564, 0.2612, 0.8495], ["La", 0.9124, 0.0356, 0.7365], ["La", 0.3111, 0.0781, 0.796], ["O", 0.8402, 0.1498, 0.9617], ["Sc", 0.5322, 0.3101, 0.7498], ["O", 0.574, 0.2977, 0.6598], ["N", 0.3308, 0.3285, 0.9735], ["Sc", 0.1663, 0.7632, 0.823], ["La", 0.1101, 0.6837, 0.9432], ["O", 0.0662, 0.8439, 0.7201], ["O", 0.1717, 0.3382, 0.6052], ["O", 0.3224, 0.1171, 0.6078], ["La", 0.8997, 0.7617, 0.8713], ["O", 0.4918, 0.6014, 0.7985], ["N", 0.6433, 0.3474, 0.9585], ["La", 0.1349, 0.2314, 0.8683], ["O", 0.6375, 0.6479, 0.6613], ["O", 0.0844, 0.8382, 0.7958], ["La", 0.8051, 0.443, 0.6329], ["O", 0.2434, 0.629, 0.824], ["Sc", 0.0574, 0.3866, 0.6269], ["La", 0.5191, 0.5646, 0.8762], ["O", 0.4127, 0.2216, 0.8998], ["N", 0.8555, 0.9702, 0.6716], ["O", 0.4043, 0.3929, 0.8418], ["N", 0.8424, 0.2475, 0.6687], ["O", 0.7617, 0.9344, 0.9128], ["N", 0.844, 0.8458, 0.7671], ["La", 0.5956, 0.7102, 0.756], ["N", 0.504, 0.4657, 0.6089], ["O", 0.4444, 0.0148, 0.6987], ["N", 0.3371, 0.8343, 0.5952]]}, "structure_after_r2scan": {"lattice_angstrom": [[9.567, 5.524, 0.0], [-9.567, 5.524, 0.0], [0.0, 0.0, 49.245]], "sites_fractional": [["Ga", 0.0064, 0.5001, 0.5712], ["Ga", 0.1846, 0.831, 0.5696], ["Ga", 0.0007, 0.0017, 0.574], ["Ga", 0.1669, 0.3325, 0.5704], ["Ga", 0.335, 0.682, 0.5702], ["Ga", 0.3366, 0.16, 0.5704], ["Ga", 0.5001, 0.4945, 0.5717], ["Ga", 0.6686, 0.8378, 0.5694], ["Ga", 0.4811, 0.9776, 0.5679], ["Ga", 0.6753, 0.3159, 0.5698], ["Ga", 0.8405, 0.6658, 0.5716], ["Ga", 0.8289, 0.1779, 0.5682], ["N", 0.1625, 0.6597, 0.5549], ["N", 0.3316, 0.0009, 0.5539], ["N", 0.1693, 0.1654, 0.5585], ["N", 0.3345, 0.5049, 0.5588], ["N", 0.5054, 0.8286, 0.5542], ["N", 0.507, 0.3286, 0.5583], ["N", 0.673, 0.6684, 0.5585], ["N", 0.8377, 0.0075, 0.5583], ["N", 0.6515, 0.147, 0.5544], ["N", 0.8354, 0.4955, 0.5585], ["N", 0.0089, 0.8349, 0.56], ["N", 0.0035, 0.3354, 0.5563], ["Ga", 0.166, 0.6656, 0.5164], ["Ga", 0.3333, 0.0007, 0.5158], ["Ga", 0.1667, 0.166, 0.5182], ["Ga", 0.3335, 0.5015, 0.5183], ["Ga", 0.5007, 0.8327, 0.5159], ["Ga", 0.5009, 0.3324, 0.518], ["Ga", 0.6673, 0.6668, 0.5181], ["Ga", 0.8343, 0.0013, 0.518], ["Ga", 0.664, 0.1641, 0.5158], ["Ga", 0.8339, 0.4999, 0.5178], ["Ga", 0.0021, 0.8344, 0.5187], ["Ga", 0.0014, 0.3347, 0.517], ["N", 0.0, 0.5, 0.504], ["N", 0.1667, 0.8333, 0.504], ["N", 0.0, 0.0, 0.504], ["N", 0.1667, 0.3333, 0.504], ["N", 0.3333, 0.6667, 0.504], ["N", 0.3333, 0.1667, 0.504], ["N", 0.5, 0.5, 0.504], ["N", 0.6667, 0.8333, 0.504], ["N", 0.5, 0.0, 0.504], ["N", 0.6667, 0.3333, 0.504], ["N", 0.8333, 0.6667, 0.504], ["N", 0.8333, 0.1667, 0.504], ["Ga", 0.0, 0.5, 0.4643], ["Ga", 0.1667, 0.8333, 0.4643], ["Ga", 0.0, 0.0, 0.4643], ["Ga", 0.1667, 0.3333, 0.4643], ["Ga", 0.3333, 0.6667, 0.4643], ["Ga", 0.3333, 0.1667, 0.4643], ["Ga", 0.5, 0.5, 0.4643], ["Ga", 0.6667, 0.8333, 0.4643], ["Ga", 0.5, 0.0, 0.4643], ["Ga", 0.6667, 0.3333, 0.4643], ["Ga", 0.8333, 0.6667, 0.4643], ["Ga", 0.8333, 0.1667, 0.4643], ["N", 0.1667, 0.6667, 0.4513], ["N", 0.3333, 1.0, 0.4513], ["N", 0.1667, 0.1667, 0.4513], ["N", 0.3333, 0.5, 0.4513], ["N", 0.5, 0.8333, 0.4513], ["N", 0.5, 0.3333, 0.4513], ["N", 0.6667, 0.6667, 0.4513], ["N", 0.8333, 1.0, 0.4513], ["N", 0.6667, 0.1667, 0.4513], ["N", 0.8333, 0.5, 0.4513], ["N", 0.0, 0.8333, 0.4513], ["N", 1.0, 0.3333, 0.4513], ["Ga", 0.1667, 0.6667, 0.4115], ["Ga", 0.3333, 1.0, 0.4115], ["Ga", 0.1667, 0.1667, 0.4115], ["Ga", 0.3333, 0.5, 0.4115], ["Ga", 0.5, 0.8333, 0.4115], ["Ga", 0.5, 0.3333, 0.4115], ["Ga", 0.6667, 0.6667, 0.4115], ["Ga", 0.8333, 1.0, 0.4115], ["Ga", 0.6667, 0.1667, 0.4115], ["Ga", 0.8333, 0.5, 0.4115], ["Ga", 0.0, 0.8333, 0.4115], ["Ga", 1.0, 0.3333, 0.4115], ["N", 0.0, 0.5, 0.3985], ["N", 0.1667, 0.8333, 0.3985], ["N", 0.0, 0.0, 0.3985], ["N", 0.1667, 0.3333, 0.3985], ["N", 0.3333, 0.6667, 0.3985], ["N", 0.3333, 0.1667, 0.3985], ["N", 0.5, 0.5, 0.3985], ["N", 0.6667, 0.8333, 0.3985], ["N", 0.5, 0.0, 0.3985], ["N", 0.6667, 0.3333, 0.3985], ["N", 0.8333, 0.6667, 0.3985], ["N", 0.8333, 0.1667, 0.3985], ["Ga", 0.0, 0.5, 0.3588], ["Ga", 0.1667, 0.8333, 0.3588], ["Ga", 0.0, 0.0, 0.3588], ["Ga", 0.1667, 0.3333, 0.3588], ["Ga", 0.3333, 0.6667, 0.3588], ["Ga", 0.3333, 0.1667, 0.3588], ["Ga", 0.5, 0.5, 0.3588], ["Ga", 0.6667, 0.8333, 0.3588], ["Ga", 0.5, 0.0, 0.3588], ["Ga", 0.6667, 0.3333, 0.3588], ["Ga", 0.8333, 0.6667, 0.3588], ["Ga", 0.8333, 0.1667, 0.3588], ["N", 0.1667, 0.6667, 0.3458], ["N", 0.3333, 1.0, 0.3458], ["N", 0.1667, 0.1667, 0.3458], ["N", 0.3333, 0.5, 0.3458], ["N", 0.5, 0.8333, 0.3458], ["N", 0.5, 0.3333, 0.3458], ["N", 0.6667, 0.6667, 0.3458], ["N", 0.8333, 1.0, 0.3458], ["N", 0.6667, 0.1667, 0.3458], ["N", 0.8333, 0.5, 0.3458], ["N", 0.0, 0.8333, 0.3458], ["N", 1.0, 0.3333, 0.3458], ["H", 0.3333, 1.0, 0.3251], ["H", 0.1667, 0.1667, 0.3251], ["H", 0.3333, 0.5, 0.3251], ["H", 0.5, 0.8333, 0.3251], ["H", 0.6667, 0.6667, 0.3251], ["H", 0.6667, 0.1667, 0.3251], ["H", 0.8333, 0.5, 0.3251], ["H", 0.0, 0.8333, 0.3251], ["H", 1.0, 0.3333, 0.3251], ["Ga", 0.0004, 0.4871, 0.0005], ["Ga", 0.1679, 0.8385, 0.0088], ["Ga", 0.0001, 0.9985, 0.999], ["Ga", 0.1805, 0.3282, 0.0015], ["Ga", 0.3343, 0.6676, 0.9987], ["Ga", 0.3311, 0.1852, 0.001], ["Ga", 0.4794, 0.4771, 0.0], ["Ga", 0.6686, 0.8285, 0.9979], ["Ga", 0.5029, 0.0034, 0.9967], ["Ga", 0.6676, 0.3358, 0.9963], ["Ga", 0.8436, 0.6628, 0.9994], ["Ga", 0.8318, 0.1587, 0.9998], ["N", 0.1659, 0.6672, 0.0124], ["N", 0.3359, 0.0094, 0.0113], ["N", 0.1599, 0.1578, 0.0156], ["N", 0.3322, 0.5058, 0.0146], ["N", 0.5015, 0.835, 0.0112], ["N", 0.5062, 0.331, 0.0149], ["N", 0.663, 0.6537, 0.0097], ["N", 0.8317, 0.9927, 0.013], ["N", 0.6679, 0.1676, 0.0116], ["N", 0.8375, 0.4946, 0.0128], ["N", 0.9984, 0.8335, 0.0142], ["N", 0.0054, 0.3237, 0.0127], ["Ga", 0.1666, 0.664, 0.0532], ["Ga", 0.3375, 0.0049, 0.0528], ["Ga", 0.1653, 0.1652, 0.054], ["Ga", 0.3336, 0.5011, 0.0535], ["Ga", 0.501, 0.8341, 0.0514], ["Ga", 0.5023, 0.3337, 0.0534], ["Ga", 0.6654, 0.6644, 0.0511], ["Ga", 0.833, 0.9992, 0.0523], ["Ga", 0.6668, 0.1678, 0.0514], ["Ga", 0.8326, 0.4982, 0.0521], ["Ga", 0.9971, 0.8338, 0.0538], ["Ga", 0.0005, 0.3309, 0.0525], ["N", 0.0, 0.5, 0.0657], ["N", 0.1667, 0.8333, 0.0657], ["N", 0.0, 0.0, 0.0657], ["N", 0.1667, 0.3333, 0.0657], ["N", 0.3333, 0.6667, 0.0657], ["N", 0.3333, 0.1667, 0.0657], ["N", 0.5, 0.5, 0.0657], ["N", 0.6667, 0.8333, 0.0657], ["N", 0.5, 0.0, 0.0657], ["N", 0.6667, 0.3333, 0.0657], ["N", 0.8333, 0.6667, 0.0657], ["N", 0.8333, 0.1667, 0.0657], ["Ga", 0.0, 0.5, 0.1055], ["Ga", 0.1667, 0.8333, 0.1055], ["Ga", 0.0, 0.0, 0.1055], ["Ga", 0.1667, 0.3333, 0.1055], ["Ga", 0.3333, 0.6667, 0.1055], ["Ga", 0.3333, 0.1667, 0.1055], ["Ga", 0.5, 0.5, 0.1055], ["Ga", 0.6667, 0.8333, 0.1055], ["Ga", 0.5, 0.0, 0.1055], ["Ga", 0.6667, 0.3333, 0.1055], ["Ga", 0.8333, 0.6667, 0.1055], ["Ga", 0.8333, 0.1667, 0.1055], ["N", 0.1667, 0.6667, 0.1185], ["N", 0.3333, 1.0, 0.1185], ["N", 0.1667, 0.1667, 0.1185], ["N", 0.3333, 0.5, 0.1185], ["N", 0.5, 0.8333, 0.1185], ["N", 0.5, 0.3333, 0.1185], ["N", 0.6667, 0.6667, 0.1185], ["N", 0.8333, 1.0, 0.1185], ["N", 0.6667, 0.1667, 0.1185], ["N", 0.8333, 0.5, 0.1185], ["N", 0.0, 0.8333, 0.1185], ["N", 1.0, 0.3333, 0.1185], ["Ga", 0.1667, 0.6667, 0.1582], ["Ga", 0.3333, 1.0, 0.1582], ["Ga", 0.1667, 0.1667, 0.1582], ["Ga", 0.3333, 0.5, 0.1582], ["Ga", 0.5, 0.8333, 0.1582], ["Ga", 0.5, 0.3333, 0.1582], ["Ga", 0.6667, 0.6667, 0.1582], ["Ga", 0.8333, 1.0, 0.1582], ["Ga", 0.6667, 0.1667, 0.1582], ["Ga", 0.8333, 0.5, 0.1582], ["Ga", 0.0, 0.8333, 0.1582], ["Ga", 1.0, 0.3333, 0.1582], ["N", 0.0, 0.5, 0.1712], ["N", 0.1667, 0.8333, 0.1712], ["N", 0.0, 0.0, 0.1712], ["N", 0.1667, 0.3333, 0.1712], ["N", 0.3333, 0.6667, 0.1712], ["N", 0.3333, 0.1667, 0.1712], ["N", 0.5, 0.5, 0.1712], ["N", 0.6667, 0.8333, 0.1712], ["N", 0.5, 0.0, 0.1712], ["N", 0.6667, 0.3333, 0.1712], ["N", 0.8333, 0.6667, 0.1712], ["N", 0.8333, 0.1667, 0.1712], ["Ga", 0.0, 0.5, 0.211], ["Ga", 0.1667, 0.8333, 0.211], ["Ga", 0.0, 0.0, 0.211], ["Ga", 0.1667, 0.3333, 0.211], ["Ga", 0.3333, 0.6667, 0.211], ["Ga", 0.3333, 0.1667, 0.211], ["Ga", 0.5, 0.5, 0.211], ["Ga", 0.6667, 0.8333, 0.211], ["Ga", 0.5, 0.0, 0.211], ["Ga", 0.6667, 0.3333, 0.211], ["Ga", 0.8333, 0.6667, 0.211], ["Ga", 0.8333, 0.1667, 0.211], ["N", 0.1667, 0.6667, 0.224], ["N", 0.3333, 1.0, 0.224], ["N", 0.1667, 0.1667, 0.224], ["N", 0.3333, 0.5, 0.224], ["N", 0.5, 0.8333, 0.224], ["N", 0.5, 0.3333, 0.224], ["N", 0.6667, 0.6667, 0.224], ["N", 0.8333, 1.0, 0.224], ["N", 0.6667, 0.1667, 0.224], ["N", 0.8333, 0.5, 0.224], ["N", 0.0, 0.8333, 0.224], ["N", 1.0, 0.3333, 0.224], ["H", 0.3333, 1.0, 0.2447], ["H", 0.1667, 0.1667, 0.2447], ["H", 0.3333, 0.5, 0.2447], ["H", 0.5, 0.8333, 0.2447], ["H", 0.6667, 0.6667, 0.2447], ["H", 0.6667, 0.1667, 0.2447], ["H", 0.8333, 0.5, 0.2447], ["H", 0.0, 0.8333, 0.2447], ["H", 1.0, 0.3333, 0.2447], ["O", 0.9899, 0.2068, 0.9157], ["O", 0.6914, 0.0251, 0.8273], ["O", 0.3947, 0.3546, 0.7844], ["N", 0.6552, 0.3534, 0.8376], ["O", 0.6936, 0.2425, 0.7139], ["O", 0.4749, 0.9974, 0.9598], ["O", 0.0209, 0.4659, 0.9639], ["N", 0.8894, 0.5764, 0.6883], ["Sc", 0.0423, 0.1951, 0.6741], ["La", 0.7526, 0.239, 0.8061], ["O", 0.5777, 0.0134, 0.654], ["La", 0.6048, 0.5145, 0.8123], ["Sc", 0.0925, 0.7288, 0.6954], ["N", 0.3272, 0.9773, 0.8326], ["O", 0.6518, 0.8403, 0.6073], ["La", 0.5207, 0.0517, 0.7431], ["La", 0.7419, 0.0552, 0.8737], ["O", 0.497, 0.8869, 0.7746], ["La", 0.6785, 0.5963, 0.9424], ["O", 0.9272, 0.0166, 0.8582], ["O", 0.3125, 0.6546, 0.9614], ["La", 0.8975, 0.0114, 0.8082], ["O", 0.8855, 0.1745, 0.7781], ["O", 0.4728, 0.5887, 0.9259], ["La", 0.3478, 0.9521, 0.6342], ["La", 0.9645, 0.8762, 0.6496], ["O", 0.6076, 0.2507, 0.7738], ["La", 0.6247, 0.8462, 0.6803], ["O", 0.7016, 0.6981, 0.8445], ["La", 0.8376, 0.3171, 0.934], ["La", 0.2173, 0.6658, 0.8771], ["O", 0.1299, 0.188, 0.815], ["La", 0.461, 0.8328, 0.8194], ["O", 0.1621, 0.1079, 0.6648], ["O", 0.1509, 0.8288, 0.6601], ["La", 0.5008, 0.8231, 0.9317], ["O", 0.7231, 0.5926, 0.8985], ["La", 0.2483, 0.1003, 0.709], ["La", 0.2401, 0.4275, 0.936], ["O", 0.684, 0.828, 0.9609], ["La", 0.8438, 0.4481, 0.8686], ["O", 0.0368, 0.5298, 0.609], ["O", 0.4695, 0.7733, 0.8734], ["La", 0.9251, 0.3964, 0.7021], ["O", 0.3441, 0.117, 0.7528], ["La", 0.4455, 0.1843, 0.9393], ["La", 0.2573, 0.4334, 0.807], ["La", 0.3357, 0.3053, 0.6341], ["O", 0.8975, 0.682, 0.9634], ["O", 0.0219, 0.0151, 0.9623], ["La", 0.2888, 0.4807, 0.7062], ["N", 0.7882, 0.2543, 0.6015], ["O", 0.6722, 0.5535, 0.761], ["O", 0.2463, 0.4748, 0.8899], ["O", 0.0063, 0.5363, 0.9103], ["O", 0.6573, 0.2053, 0.8959], ["O", 0.284, 0.8042, 0.9148], ["La", 0.9268, 0.7491, 0.7576], ["O", 0.9652, 0.9923, 0.6111], ["O", 0.0161, 0.7057, 0.8585], ["N", 0.2202, 0.408, 0.6638], ["O", 0.5322, 0.649, 0.71], ["Sc", 0.6593, 0.6692, 0.6191], ["La", 0.7885, 0.0749, 0.6281], ["O", 0.8339, 0.6574, 0.6101], ["La", 0.6487, 0.5174, 0.692], ["O", 0.0888, 0.2422, 0.7135], ["O", 0.4337, 0.3505, 0.7166], ["O", 0.6464, 0.9391, 0.7244], ["Sc", 0.5911, 0.168, 0.6791], ["La", 0.4685, 0.1881, 0.8637], ["Sc", 0.8805, 0.027, 0.9401], ["O", 0.1529, 0.5961, 0.7108], ["N", 0.9237, 0.2982, 0.8533], ["La", 0.8777, 0.0717, 0.7356], ["La", 0.2765, 0.1043, 0.7974], ["O", 0.8203, 0.1411, 0.9626], ["Sc", 0.5098, 0.3446, 0.7542], ["O", 0.5873, 0.3265, 0.6606], ["N", 0.3315, 0.3301, 0.9732], ["Sc", 0.1411, 0.7941, 0.8261], ["La", 0.1068, 0.6894, 0.945], ["O", 0.072, 0.861, 0.7216], ["O", 0.1505, 0.3185, 0.608], ["O", 0.3363, 0.1224, 0.6076], ["La", 0.8736, 0.7998, 0.8749], ["O", 0.4678, 0.6333, 0.7991], ["N", 0.6528, 0.3547, 0.9581], ["La", 0.0968, 0.2537, 0.8683], ["O", 0.6947, 0.6925, 0.6591], ["O", 0.0613, 0.8644, 0.7972], ["La", 0.8111, 0.4375, 0.6306], ["O", 0.2177, 0.6592, 0.8257], ["Sc", 0.092, 0.4167, 0.6333], ["La", 0.4998, 0.5754, 0.8776], ["O", 0.3853, 0.2503, 0.9015], ["N", 0.8609, 0.9988, 0.6752], ["O", 0.387, 0.4133, 0.8418], ["N", 0.9093, 0.2968, 0.6586], ["O", 0.757, 0.9086, 0.908], ["N", 0.8293, 0.8819, 0.764], ["La", 0.5811, 0.7403, 0.7556], ["N", 0.5024, 0.4855, 0.6094], ["O", 0.4142, 0.0423, 0.6978], ["N", 0.3367, 0.8328, 0.5951]]}, "definitions": "The barrier for holes is the channel's valence edge less the insulator's, and that for electrons is the insulator's conduction edge less the channel's. By our own rule, the glass's valence edge passes over one filled level for every 20 anions, which in oxides usually puts it 0.2 to 0.7 eV under the highest, and with nitrogen can put it further. Its conduction edge passes over up to as many empty levels that are spread over fewer than ten atoms.", "run_times": ["r²SCAN and HSE06 on the channel's crystal (4 atoms): 11 s on 16 vCPUs (Intel Xeon).", "melt, quench and vibrations of the glass with PET-MAD, 6 runs (95 atoms): 1,102 to 1,860 s each on 4 vCPUs (AMD EPYC, Intel Xeon).", "r²SCAN relaxation of the glass in the DFT code, 6 runs (95 atoms): 189 to 682 s each on 16 vCPUs (AMD EPYC, Intel Xeon).", "levels of the glass in the DFT code, once with HSE06 and twice with dielectric-dependent PBE0, 6 runs (95 atoms): 305 to 1,745 s each on 16 vCPUs (AMD EPYC, Intel Xeon).", "melt and quench of the insulator on the channel with PET-MAD, 10 runs (273 atoms): 618 to 2,883 s each on 16 vCPUs (AMD EPYC, Intel Xeon).", "r²SCAN relaxation of the stack in the DFT code, 10 runs (363 atoms): 560 to 1,389 s each on 16 vCPUs (AMD EPYC, Intel Xeon)."]}